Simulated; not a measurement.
{"formula": "K3Na3SnBr8", "space_group": "R-3m", "property": "effective masses", "method": {"name": "r²SCAN+rVV10 without spin–orbit coupling or phonons, as the bare bands' conductivity masses, averaged over each edge's carriers at 300 K", "program": "The DFT code and BoltzTraP2 26.3.1", "known_error": "In our tests against HSE06 with spin–orbit coupling, r²SCAN's mean masses were 8% off for the electrons of 12 semiconductors and 13% off for the holes of nine, which were mostly too light."}, "notes": ["A carrier's mass is the harmonic mean over directions.", "The distance to the next band is the least at one k-point, among the states within 0.1 eV of the edge.", "Spin–orbit coupling on its heavy atoms can change the masses markedly.", "Coordinates of k are in the reciprocal axes of the conventional cell.", "The remaining notes are on the crystal's structure and ground state.", "The gap of a halide in r²SCAN+rVV10 is typically 25 to 35% too narrow, by our tests."], "structure": {"cell": {"a": 8.624, "c": 22.29}, "sites": [["K", "9d", 0.5, 0, 0.5], ["Na", "9e", 0.5, 0, 0], ["Sn", "3a", 0, 0, 0], ["Br", "6c", 0, 0, 0.2592], ["Br", "18h", 0.167, 0.833, 0.074]], "relaxed_in": "r²SCAN+rVV10", "starting_structure": "a calculated one from the Alexandria database"}, "values": {"electron_mass_mₑ": 0.77, "electron_masses_by_direction_mₑ": {"in the ab plane": 0.56, "along c": 3.0}, "electron_density_of_states_mass_mₑ": 0.91, "effective_density_of_conduction_states_at_300_K_per_cm3": 2.2e+19, "conduction_bottom_at": "zone-boundary point k = (0, 0, 1.5)", "distance_to_the_next_conduction_band_eV": 0.56, "hole_mass_mₑ": 2.6, "hole_masses_by_direction_mₑ": {"in the ab plane": 2.0, "along c": 6.5}, "hole_density_of_states_mass_mₑ": 8.0, "effective_density_of_valence_states_at_300_K_per_cm3": 5.7e+20, "valence_top_at": "near k = (0.23, 0.39, 1)", "distance_to_the_next_valence_band_eV": 1.4}, "ground_state": {"method": "r²SCAN+rVV10", "program": "dft", "energy_above_hull_meV_per_atom": 22, "magnetic_order": "none"}, "run_times": {"this_property": ["r²SCAN+rVV10 single point with band energies, 5 runs (15 atoms, 25 k-points): from 11 s (bands at 19 k-points) to 44 s (bands at 320 k-points) on 16 vCPUs (Intel Xeon), summing to 2.1 min.", "BoltzTraP2, band interpolation and Boltzmann transport (15 atoms, 3 bands, 371 irreducible k-points): 4 s on 4 vCPUs (AMD EPYC).", "Together these used 34 vCPU-minutes."]}}